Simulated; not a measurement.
{"conductor": "RuAl (CsCl type)", "boundary": "Σ3 (111)[1-10] symmetric tilt boundary", "disorientation_deg": 60, "series": ["The resistance of grain boundaries in RuAl (CsCl type): symmetric tilt about [1-10]", "The resistance of grain boundaries in RuAl (CsCl type): symmetric tilt about [11-2]", "The resistance of grain boundaries in RuAl (CsCl type): twist on (111)", "The resistance of grain boundaries in RuAl (CsCl type): the misorientation of the (111) twin, on other planes through [1-10]", "The resistance of the Σ3 (111)[1-10] symmetric tilt boundary in cubic conductors"], "method": "Landauer transmission at zero bias between two semi-infinite perfect crystals, from plane-wave PAW DFT in our DFT code, in r²SCAN, PBEsol and LAK (the meta-GGA of Lebeda, Aschebrock and Kümmel), all on one structure. The junction's potential comes from a slab of 55 atoms, with about 15 Å or more of each crystal, k-points that span 38 Å or more, a Gaussian smearing of 0.1 eV and no search for lower electronic states. The program then solved that slab again with Fermi–Dirac occupations at 300 K, on k-points that it chose for an error of 1% in the resistance (70 inequivalent ones in r²SCAN, where the table of runs counts the first run's). Each crystal's potential comes from a bulk run of its own. The plane waves fade out smoothly around 450 eV in r²SCAN, 360 eV in PBEsol and 570 eV in LAK. The conductance per area, G, is averaged over the electrons' energies at 300 K, with the atoms at rest, and is summed over 242 inequivalent k-points in r²SCAN, which the program refined. With G₁ and G₂ the perfect crystals' ballistic conductances, the specific resistance is 1/G − (1/G₁ + 1/G₂)/2, a formula that takes the arriving electrons' directions to be randomised. 1 fΩ m² is 10⁻¹⁵ Ω m².", "structure_found_by": "The clean boundary is flat, ordered and at 0 K. 1,140 trials on interatomic potentials, ranked by the learned potential PET-MAD, proposed its forms, at the crystal's own composition. r²SCAN relaxed the best in a periodic bicrystal, whose boundaries are about 12 Å apart, and this is the lowest that ended soundly, or the simplest that ties with it. It was then set between two perfect crystals at r²SCAN's lattice, which were held at the offset of that bicrystal's grains, and r²SCAN relaxed the 19 Å between them again, in a slab with about 7 Å or more of each.", "tests": "On 15 ordered grain boundaries in 11 conductors, 25 Å of each crystal in the slab changed the resistance by at most 0.5%. Relaxing a region about 10 Å thicker around each of those boundaries changed its resistance by at most 2%. As a second code, SIESTA with TBtrans repeated 200 of our smaller ordered boundaries in PBEsol, on the same structures and by the same formula. Of those, 95 had a guest, and 183 were drawn at random. It gave no result on 2 more. Our DFT code's whole resistance differed from SIESTA's by a median 1.3%, and by at most 20%.", "lab_check": "We found no usable measurement of the resistance of a boundary or fault in such a compound. On elemental metals' clean boundaries this method missed its lab check, as in earlier studies, since real polycrystals resisted up to several times as much.", "results": {"r²SCAN": {"specific_resistance_fOhm_m2": 1.5, "conductance_per_fOhm_m2": 0.4492, "perfect_crystal's_ballistic_conductance_per_fOhm_m2": 1.39, "percent_of_channels_reflected": 67.6, "program's_estimate_of_the_k_sum's_error_in_the_conductance_percent": 0.7}, "PBEsol": {"specific_resistance_fOhm_m2": 1.49, "conductance_per_fOhm_m2": 0.4509, "perfect_crystal's_ballistic_conductance_per_fOhm_m2": 1.38, "percent_of_channels_reflected": 67.4, "program's_estimate_of_the_k_sum's_error_in_the_conductance_percent": 0.7}, "LAK": {"specific_resistance_fOhm_m2": 1.53, "conductance_per_fOhm_m2": 0.4441, "perfect_crystal's_ballistic_conductance_per_fOhm_m2": 1.38, "percent_of_channels_reflected": 67.9, "program's_estimate_of_the_k_sum's_error_in_the_conductance_percent": 0.7}}, "range_across_methods_as_percent_of_their_mean": 2.2, "resistivity_that_one_such_boundary_across_a_line_every_10_nm_would_add_uOhm_cm": {"r²SCAN": 15.0, "PBEsol": 14.9, "LAK": 15.3}, "copper_calculated_likewise": {"boundary": "Σ5 (210)[001] symmetric tilt boundary", "specific_resistance_fOhm_m2": {"r²SCAN": 0.142, "PBEsol": 0.14, "LAK": 0.146}, "this_boundary's_over_that": {"r²SCAN": 11, "PBEsol": 11, "LAK": 10}}, "the_boundary": {"about": "In r²SCAN, for the clean boundary in the periodic bicrystal. A bond joins unlike atoms within 3.23 Å. An atom is disturbed if its neighbours lie, as a root mean square, over a tenth of the shortest bond from their places in either grain.", "lattice_constants_A": [2.983, 2.983, 2.983], "energy_J_m2": 1.557, "excess_volume_A3_per_A2": 0.43, "repeat's_area_A2": 15.4, "the_boundary's_plane_is": "a mirror", "disturbed_atoms_per_nm2": 32.4, "net_bonds_missing_per_nm2": 13.0, "shortest_distances_A": {"bicrystal": {"Al–Al": 2.92, "Al–Ru": 2.49, "Ru–Ru": 2.32}, "bulk": {"Al–Al": 2.98, "Al–Ru": 2.58, "Ru–Ru": 2.98}}}, "its_electrons": {"method": "r²SCAN", "percent_reflected_at_0.15_eV_below_the_Fermi_level_at_it_and_0.15_eV_above": [70, 68, 61], "least_and_most_Bader_charge_e": {"between_the_crystals": {"Al": [1.94, 2.12], "Ru": [-2.36, -1.85]}, "in_the_lower_crystal": {"Al": 2.12, "Ru": -2.12}}}, "structure": {"repeat_in_the_plane_A": [[4.2186, 0.0, 0.0], [2.1093, 3.6535, 0.0]], "lower_crystal": {"fills_the_heights_below_A": 3.228, "vectors_A": [[-2.1093, 3.6535, 0.0], [-4.2186, 0.0, 0.0], [-2.1093, 1.2178, 1.7223]], "atoms_A": [["Ru", 2.109, 0.0, 6.242], ["Al", 2.109, 0.0, 8.825]]}, "atoms_between_A": [["Al", 2.109, 0.0, 3.649], ["Ru", 2.109, 2.436, 4.52], ["Al", 4.219, 1.218, 5.398], ["Ru", 2.109, 0.0, 6.224], ["Al", 2.109, 2.436, 7.136], ["Ru", 4.219, 1.218, 7.997], ["Al", 2.109, 0.0, 8.724], ["Ru", 2.109, 2.436, 9.868], ["Al", 4.219, 1.218, 10.529], ["Ru", 2.109, 0.0, 11.323], ["Al", 2.109, 2.436, 12.484], ["Ru", 2.109, 0.0, 13.645], ["Al", 4.219, 1.218, 14.438], ["Ru", 2.109, 2.436, 15.1], ["Al", 2.109, 0.0, 16.244], ["Ru", 4.219, 1.218, 16.971], ["Al", 2.109, 2.436, 17.832], ["Ru", 2.109, 0.0, 18.744], ["Al", 4.219, 1.218, 19.569], ["Ru", 2.109, 2.436, 20.448], ["Al", 2.109, 0.0, 21.319]], "upper_crystal": {"fills_the_heights_above_A": 21.74, "vectors_A": [[2.1093, -3.6535, 0.0], [4.2186, 0.0, 0.0], [2.1093, -1.2178, 1.7223]], "atoms_A": [["Ru", 2.109, 0.0, 18.726], ["Al", 2.109, 0.0, 21.309]]}}, "run_times": ["r²SCAN relaxation between two leads, in our DFT code (37 atoms): 12 s on 16 vCPUs (AMD EPYC).", "r²SCAN transmission in our DFT code (55 atoms): 47 s on one H200.", "PBEsol transmission in our DFT code (55 atoms): 38 s on one H200.", "LAK transmission in our DFT code (55 atoms): 64 s on one H200."]}